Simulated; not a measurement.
{"formula": "BaCr2AsO10", "space_group": "P-1", "property": "Bader charges", "method": {"name": "r²SCAN, with Bader's analysis of the density", "program": "our DFT code", "known_error": "In our tests on over 100 crystals, our DFT code's and VASP's mean charges of an element differed by 0.01 e in the median, and by about 0.3 e at most, in perchlorates, where our DFT code's match a calculation with all the electrons."}, "notes": ["Sites are numbered by element in the order of the structure's list, and are given only where an element's atoms differ by 0.05 e or more.", "A Bader charge is not an oxidation state: in a salt it's usually smaller, and in an alloy it also counts how the atoms share the space.", "Our own script averages the atoms' charges, and gives any maximum of the density on a bond between two like atoms of a non-metal or metalloid to those atoms.", "The remaining notes are on the crystal's structure and ground state.", "In a chromate or an alkali metal's vanadate, the gap in r²SCAN can be too wide, as four were by 15 to 23% in our tests."], "caution": "The crystal's structure or ground state is in some doubt; see the notes after the results.", "structure": {"cell": {"a": 7.413, "b": 7.959, "c": 8.327, "alpha": 119.79, "beta": 92.47, "gamma": 100.44}, "sites": [["Ba", "2i", 0.2189, 0.3435, 0.2911], ["Cr", "2i", 0.0791, 0.7745, 0.201], ["Cr", "2i", 0.2935, 0.8912, 0.7466], ["As", "2i", 0.3542, 0.2841, 0.7235], ["O", "2i", 0.0406, 0.6964, 0.9822], ["O", "2i", 0.1306, 0.3055, 0.7285], ["O", "2i", 0.1437, 0.0134, 0.3202], ["O", "2i", 0.1429, 0.6898, 0.5958], ["O", "2i", 0.2323, 0.6784, 0.2433], ["O", "2i", 0.2004, 0.0184, 0.9248], ["O", "2i", 0.3638, 0.0451, 0.6463], ["O", "2i", 0.4582, 0.3947, 0.9644], ["O", "2i", 0.4479, 0.3875, 0.6111], ["O", "2i", 0.4725, 0.8372, 0.8031]], "relaxed_in": "r²SCAN", "starting_structure": "a calculated one from the Alexandria database"}, "values": {"mean_charges_e": {"Ba": 1.74, "Cr": 2.2, "As": 2.82, "O": -0.9}, "charges_of_unlike_sites_e": {"O1": -0.82, "O2": -1.14, "O3": -0.85, "O4": -0.88, "O5": -0.81, "O6": -0.81, "O7": -1.11, "O8": -0.59, "O9": -1.17, "O10": -0.77}, "mean_basin_volumes_Å3": {"Ba": 24.0, "Cr": 7.3, "As": 7.7, "O": 16.0}}, "ground_state": {"method": "r²SCAN", "program": "our DFT code", "energy_above_hull_meV_per_atom": 57, "magnetic_order": "none"}, "notes_on_the_results": {"notes": ["The remaining notes are on the crystal's structure and ground state.", "The crystal's relaxation moved far from the starting structure."]}, "run_times": {"this_property": ["Our DFT code, r²SCAN single point with Bader charges (28 atoms, 120 k-points): 31 s on 16 vCPUs (AMD EPYC)."]}}